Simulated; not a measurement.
{"formula": "CaMnO3", "space_group": "Cmcm", "property": "effective masses", "method": {"name": "r²SCAN+U without spin–orbit coupling or phonons, as the bare bands' conductivity masses, averaged over each edge's carriers at 300 K", "program": "The DFT code and BoltzTraP2 26.3.1", "known_error": "We have no test on magnets, whose masses depend strongly on the functional and the U."}, "notes": ["A carrier's mass is the harmonic mean over directions.", "The distance to the next band is the least at one k-point, among the states within 0.1 eV of the edge.", "The moments are held in their order, which a real crystal may have lost at 300 K. Another order, even of nearly the same energy, can halve or double a heavy mass.", "These masses can depend strongly on the U, and with the same U two codes differed by a quarter in one of our tests. Real carriers in such a crystal may hop as small polarons, which are left out.", "The remaining notes are on the crystal's structure and ground state.", "In our tests on oxides, the gap in r²SCAN with a U missed measured ones by 0.5 eV on average, and was about as often too wide as too narrow.", "r²SCAN+U can choose the wrong magnetic order, or give one to a crystal that really has none."], "caution": "Some of these results are doubtful; see the notes after them.", "structure": {"cell": {"a": 7.403, "b": 7.466, "c": 7.461}, "sites": [["Ca", "4c", 0, 0.0133, 0.25], ["Ca", "4c", 0, 0.5148, 0.25], ["Mn", "8d", 0.25, 0.25, 0], ["O", "8e", 0.2088, 0, 0], ["O", "8f", 0, 0.2891, 0.0409], ["O", "8g", 0.208, 0.7483, 0.25]], "relaxed_in": "r²SCAN+U (U = 1.7 eV on Mn)", "starting_structure": "a calculated one from the Open Quantum Materials Database"}, "values": {"electron_mass_mₑ": 0.73, "electron_masses_by_direction_mₑ": {"along a": 0.36, "along c": 1.5, "along b": 1.6}, "electron_density_of_states_mass_mₑ": 0.93, "effective_density_of_conduction_states_at_300_K_per_cm3": 2.2e+19, "distance_to_the_next_conduction_band_of_its_spin_eV": 0.02, "hole_mass_mₑ": 1.5, "hole_masses_by_direction_mₑ": {"along c": 0.95, "along b": 1.1, "along a": 12}, "hole_density_of_states_mass_mₑ": 2.2, "effective_density_of_valence_states_at_300_K_per_cm3": 8.1e+19, "distance_to_the_next_valence_band_of_its_spin_eV": 0.0}, "ground_state": {"method": "r²SCAN+U", "program": "dft", "energy_above_hull_meV_per_atom": 21, "magnetic_order": "antiferromagnetic"}, "notes_on_the_results": {"notes": ["The gap of these bands, 1.03 eV, is well under HSE06's, 2.01, but HSE06 can overstate the gaps of such compounds, so either may be the nearer.", "The magnetic cell is twice as large as the crystal's primitive cell. That folds the bands, so the next band can be the same one, brought from another wavevector.", "The remaining notes are on the crystal's structure and ground state.", "Another structure of this formula, one from the Materials Project in space group Pnma, lies 9 meV per atom below the crystal."]}, "run_times": {"this_property": ["r²SCAN+U single point with band energies, 6 runs (40 atoms, 96 k-points, spin-polarised): from 72 s (bands at 35 k-points) to 4.0 min (bands at 320 k-points) on 16 vCPUs (Intel Xeon), summing to 15 min.", "BoltzTraP2, band interpolation and Boltzmann transport (40 atoms, 24 bands, 576 irreducible k-points): 14 s on 4 vCPUs (Intel Xeon).", "Together these used 4.1 vCPU-hours."]}}